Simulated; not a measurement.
{"formula": "Tl2NbBr6", "space_group": "P2_1/c", "property": "effective masses", "method": {"name": "r²SCAN+rVV10 without spin–orbit coupling or phonons, as the bare bands' conductivity masses, averaged over each edge's carriers at 300 K", "program": "The DFT code and BoltzTraP2 26.3.1", "known_error": "We have no test on magnets or on bands as narrow as its holes', whose masses depend strongly on the functional, and whose real carriers often hop as small polarons."}, "notes": ["A carrier's mass is the harmonic mean over directions.", "The distance to the next band is the least at one k-point, among the states within 0.1 eV of the edge.", "A density-of-states mass is that of one band with both spins which would hold as many carriers.", "Spin–orbit coupling on its heavy atoms can change the masses markedly.", "The moments are held in their order, which a real crystal may have lost at 300 K. Another order, even of nearly the same energy, can halve or double a heavy mass.", "Coordinates of k are in the reciprocal axes of the conventional cell.", "The remaining notes are on the crystal's structure and ground state.", "Without a U, the gap in r²SCAN+rVV10 of a compound with moments on an open d shell can be several times too narrow.", "r²SCAN+rVV10 can choose the wrong magnetic order, or give one to a crystal that really has none."], "caution": "Some of these results are doubtful; see the notes after them.", "structure": {"cell": {"a": 7.153, "b": 7.178, "c": 12.821, "beta": 122.63}, "sites": [["Tl", "4e", 0.2724, 0.0453, 0.7569], ["Nb", "2a", 0, 0, 0], ["Br", "4e", 0.1943, -0.0054, 0.2397], ["Br", "4e", 0.2142, 0.7085, 0.0142], ["Br", "4e", 0.3169, 0.2041, 0.0212]], "relaxed_in": "r²SCAN+rVV10", "starting_structure": "a calculated one from the Alexandria database"}, "values": {"electron_mass_mₑ": 1.6, "electron_masses_by_direction_mₑ": {"along b": 1.1, "at 12° from a": 1.3, "at 12° from the normal to the ab plane": 5.4}, "electron_density_of_states_mass_mₑ": 1.1, "effective_density_of_conduction_states_at_300_K_per_cm3": 2.9e+19, "conduction_bottom_at": "Γ", "distance_to_the_next_conduction_band_of_its_spin_eV": 0.0, "distance_to_the_conduction_bottom_of_the_other_spin_eV": 0.47, "hole_mass_mₑ": 3.2, "hole_masses_by_direction_mₑ": {"at 4° from a": 1.7, "at 4° from the normal to the ab plane": 5.8, "along b": 6.1}, "hole_density_of_states_mass_mₑ": 2.7, "effective_density_of_valence_states_at_300_K_per_cm3": 1.1e+20, "valence_top_at": "near k = (0.5, 0.39, 0)", "distance_to_the_next_valence_band_of_its_spin_eV": 0.0, "distance_to_the_valence_top_of_the_other_spin_eV": 1.56}, "ground_state": {"method": "r²SCAN+rVV10", "program": "dft", "energy_above_hull_meV_per_atom": 0, "magnetic_order": "ferromagnetic"}, "notes_on_the_results": {"notes": ["The gap of these bands, 0.20 eV, is well under HSE06's, 1.18, so their edges may be other states than the real ones, or have other shapes."]}, "run_times": {"this_property": ["r²SCAN+rVV10 single point with band energies, 7 runs (18 atoms, 96 k-points, spin-polarised): from 46 s (bands at 5 k-points) to 2.1 min (bands at 320 k-points) on 16 vCPUs (Intel Xeon), summing to 9.4 min.", "BoltzTraP2, band interpolation and Boltzmann transport (18 atoms, 7 bands, 490 irreducible k-points): 10 s on 4 vCPUs (Intel Xeon).", "Together these used 2.5 vCPU-hours."]}}